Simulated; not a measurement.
{"formula": "IrPt6Zn", "space_group": "C2/m", "property": "Mössbauer parameters", "of": {"nucleus": "193Ir"}, "method": {"name": "r²SCAN", "program": "dft", "known_error": "These runs use the DFT code's usual PAW data, as the ground state did."}, "notes": ["The hyperfine field rests on the calculated magnetic order, leaves out its orbital and dipolar parts, which can be as large, and isn't given as a value. It has hardly been tested at this nucleus, and may be several times off.", "Spin–orbit coupling is left out, which can move the gradients at and beside Ir and Pt. In our tests it moved some heavy elements' by next to nothing, and Bi's in Bi₂Se₃ by over half.", "The gradients are those of the magnetic state, whose order, uneven filling of the orbitals or slight distortion can give a site a gradient or an asymmetry that the structure's symmetry forbids.", "Where the asymmetry is near 1, the signs and Vzz's axis say little."], "caution": "The crystal's structure or ground state is in some doubt; see the notes after the results.", "structure": {"cell": {"a": 8.754, "b": 3.918, "c": 7.8, "beta": 116.7}, "sites": [["Ir", "2a", 0, 0, 0], ["Pt", "4i", 0.2461, 0, 0.8717], ["Pt", "4i", 0.2496, 0, 0.3762], ["Pt", "4i", 0.499, 0, 0.7504], ["Zn", "2c", 0, 0, 0.5]], "relaxed_in": "r²SCAN", "starting_structure": "a calculated one from the Alexandria database"}, "values": {"sites": {"Ir": {"isomer_shift_mm_per_s": -0.74, "quadrupole_splitting_mm_per_s": 0.61, "Vzz_1e21_V_per_m2": 3.44, "asymmetry": 0.96, "Vzz_axis": "along b", "contact_hyperfine_field_T": null}}}, "ground_state": {"method": "r²SCAN", "program": "dft", "energy_above_hull_meV_per_atom": 87, "magnetic_order": "ferromagnetic", "kind_of_order_is_decided_in_this_method": false}, "notes_on_the_results": {"notes": ["The parameters are for atoms at rest. Velocities are for the γ ray of 73 keV. The splitting has the sign of eQVzz, for the ground level's tabulated quadrupole moment Q of +751 mb (Stone, IAEA, INDC(NDS)-0833, 2021).", "At Ir the calculation gives a contact hyperfine field of −14.9 T, counted as positive along the crystal's net spin moment.", "By Löwdin's projections in the DFT code, Ir's d orbitals hold 7.92 electrons, and dxy + dx²−y² − (dxz + dyz)/2 − dz² is +0.01, with z along the axis of Vzz. These counts move charge from anions to cations, so they compare only between sites with like neighbours, and to about 0.03 electron. A positive imbalance makes Vzz more positive, but uneven p orbitals, which aren't counted, often outweigh it.", "The isomer shift is against Ir metal, from the density at the nucleus by a straight line that is fitted to the measured shifts of 7 sites. So few sites make the known error itself unsure, and five of them are complex ions, which we calculated in salts of our own choice.", "The remaining notes are on the crystal's structure and ground state.", "The magnetic order is undecided, since the lowest states are too close to rank with confidence. DFT often gives a metal weak moments that the real one lacks, so this one's may not be real.", "Spin–orbit coupling takes the ground state's largest spin moment from 0.31 to 0.12 μB."]}, "run_times": {"this_property": ["r²SCAN single point with electric field gradients (8 atoms, 3,630 k-points, spin-polarised): 3.8 min on 16 vCPUs (Intel Xeon).", "r²SCAN single point with electric field gradients on a coarser k-mesh as a check (8 atoms, 1,728 k-points, spin-polarised): 2.7 min on 16 vCPUs (Intel Xeon).", "r²SCAN single point (8 atoms, 810 k-points, spin-polarised): 55 s on 16 vCPUs (AMD EPYC).", "Together these used 2.0 vCPU-hours."]}}